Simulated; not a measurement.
{"formula": "C28H26FeN4O18", "space_group": "P-1", "property": "plasma frequency and Fermi velocity", "method": {"name": "r²SCAN+rVV10", "program": "The DFT code and BoltzTraP2 26.3.1", "known_error": "In our tests on 28 metals, its plasma frequencies missed the measured ones by 13% in the median and were mostly too high, most of all in the magnets Fe and FeSn, at 1.7 and 2.6 times the measured."}, "notes": ["BoltzTraP2 interpolated the bands from 1302 irreducible k-points. The sums over the Fermi surface are at 300 K, without spin–orbit coupling. The plasma frequency is Drude's, unscreened. All electrons are taken to have one mean free path λ, which isn't calculated. Correlations that make electrons heavier are left out.", "These are the figures of the magnetic order that is given, and can change much with that order.", "The remaining notes are on the crystal's structure and ground state.", "Without a U, r²SCAN+rVV10 can turn an insulating salt or complex with moments into a metal.", "r²SCAN+rVV10 can give a metal moments that are too large, or that the real one lacks, and can choose the wrong order."], "caution": "Some of these results are doubtful; see the notes after them.", "structure": {"cell": {"a": 6.552, "b": 9.988, "c": 10.762, "alpha": 101.89, "beta": 96.39, "gamma": 96.03}, "sites": [["N", "2i", 0.1416, 0.6043, 0.3231], ["N", "2i", 0.3472, 0.2977, 0.6383], ["H", "2i", 0.1102, 0.4992, 0.2792], ["H", "2i", 0.1235, 0.6641, 0.1503], ["H", "2i", 0.1667, 0.5531, 0.5004], ["H", "2i", 0.1819, 0.9124, 0.2525], ["H", "2i", 0.2312, 0.7941, 0.6195], ["H", "2i", 0.2629, -0.0106, 0.7085], ["H", "2i", 0.2518, 0.4632, 0.9608], ["H", "2i", 0.2708, 0.1069, 0.342], ["H", "2i", 0.3439, 0.2371, 0.8111], ["H", "2i", 0.3615, 0.8919, 0.0376], ["H", "2i", 0.3546, 0.3466, 0.46], ["H", "2i", 0.3832, 0.4034, 0.6814], ["H", "2i", 0.4019, 0.0574, 0.1078], ["Fe", "1a", 0, 0, 0], ["C", "2i", 0.0298, 0.2454, 0.1845], ["C", "2i", 0.1077, 0.2874, 0.065], ["C", "2i", 0.1458, 0.7008, 0.253], ["C", "2i", 0.17, 0.6374, 0.4516], ["C", "2i", 0.1809, 0.8383, 0.3127], ["C", "2i", 0.2068, 0.773, 0.5162], ["C", "2i", 0.2139, 0.8782, 0.4474], ["C", "2i", 0.2578, 0.0234, 0.5139], ["C", "2i", 0.2822, 0.0635, 0.6488], ["C", "2i", 0.2816, 0.1281, 0.4451], ["C", "2i", 0.3259, 0.2008, 0.7081], ["C", "2i", 0.3273, 0.2635, 0.5094], ["C", "2i", 0.3677, 0.6219, 0.8997], ["C", "2i", 0.4503, 0.6634, 0.781], ["O", "2i", 0.0237, 0.8835, 0.8273], ["O", "2i", 0.0215, 0.336, 0.2804], ["O", "2i", 0.1063, 0.1895, 0.969], ["O", "2i", 0.1641, 0.4122, 0.072], ["O", "2i", 0.3001, 0.976, 0.0669], ["O", "2i", 0.3095, 0.4892, 0.8827], ["O", "2i", 0.3575, 0.7066, 0.9978], ["O", "2i", 0.4526, 0.5681, 0.6854], ["O", "2i", 0.5074, 0.789, 0.7917]], "relaxed_in": "r²SCAN+rVV10", "starting_structure": "a measured one from the Crystallography Open Database"}, "values": {"plasma_frequency_eV": 0.38, "rms_fermi_velocity_1e5_m_per_s": 0.56, "resistivity_times_mean_free_path_1e-16_ohm_m2": 339, "lowest_plasma_frequency_eV": 0.06, "highest_plasma_frequency_eV": 0.65, "resistivity_times_mean_free_path_along_best_axis_1e-16_ohm_m2": 127, "resistivity_times_mean_free_path_along_worst_axis_1e-16_ohm_m2": null, "spin_polarisation_of_current_percent": -97}, "ground_state": {"method": "r²SCAN+rVV10", "program": "dft", "energy_above_hull_meV_per_atom": 178, "magnetic_order": "ferromagnetic", "kind_of_order_is_decided_in_this_method": false}, "notes_on_the_results": {"notes": ["The plasma frequency is 0.65 eV along a, 0.07 at 4° from the normal to the ac plane and 0.06 at 7° from c, with a root mean square of 0.38.", "The resistivity times λ is 127 × 10⁻¹⁶ Ω m² along a, 1300 at 8° from b and 5100 at 3° from the normal to the ab plane, with a harmonic mean of 339. A product of over 999 isn't given as a value, since it is only rough, and the k-mesh's noise can make it far too low.", "The mean plasma frequency is 0.05 eV for the majority spin and 0.38 eV for the minority spin, which add in squares. In these sums the two spins have 0.00 and 0.15 states per eV and atom. With one relaxation time, the current's spin polarisation is 97%, in favour of the minority spin.", "A plasma frequency under 0.2 eV may be mostly the k-mesh's noise.", "The remaining notes are on the crystal's structure and ground state.", "Its volume ends 7% smaller and its cell's a ends 8% shorter than in the measured structure from which it began. The calculation leaves out thermal and zero-point expansion.", "The magnetic order is undecided, since the lowest states are too close to rank with confidence.", "The ground state's Fermi level lies about 0.1 eV above a gap of about 1.4 eV, with 1 electron between them for every 77 atoms, and about 0.9 eV below a gap of about 0.5 eV, with 6 holes between them for every 77 atoms."]}, "run_times": {"this_property": ["r²SCAN+rVV10 single point with band energies, 11 runs (77 atoms, 160 k-points, spin-polarised): from 2.1 min (bands at 58 k-points) to 8.8 min (bands at 320 k-points) on 16 vCPUs, summing to 52 min.", "BoltzTraP2, band interpolation and Boltzmann transport, 4 runs (77 atoms, 4 bands): from 2 s (58 irreducible k-points) to 6 s (1,302 irreducible k-points) on 4 vCPUs (AMD EPYC), summing to 12 s.", "Together these used 14 vCPU-hours."]}}